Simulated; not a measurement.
{"formula": "RbNaPu2Cl8", "space_group": "P2/m", "property": "refractive index and optical absorption", "method": {"name": "r²SCAN+rVV10 by independent particles, moved to HSE06's gap, without excitons, local fields, phonons or spin–orbit coupling", "program": "dft", "known_error": "We have no test on magnets, and in our tests on 54 other crystals with direct gaps over 1.2 eV, it missed the refractive index measured below the gap by 3% on average."}, "notes": ["Spin–orbit coupling, which is left out, splits a partly filled f shell, and may change the gap and this spectrum markedly.", "The onsets share the error of HSE06's gap. We have no test on such magnets, and in our tests on four magnetic dioxides of actinides HSE06 missed the measured gap by 0.3 eV on average.", "Coordinates of k are in the reciprocal axes of the conventional cell.", "The remaining notes are on the crystal's structure and ground state.", "A partly filled 5f shell has several states in r²SCAN, and a calculation can end in one that is up to 0.1 eV per atom above the lowest, with another gap and another ranking of the magnetic orders.", "r²SCAN puts the filled 5f levels of plutonium too high and the empty ones too low, so the real gap may be much wider than r²SCAN's, as it was by 1.5 to 2 eV in our tests of three dioxides.", "With spin–orbit coupling a gap in r²SCAN+rVV10 is usually too narrow, so it needn't be nearer the real one than the gap without.", "r²SCAN+rVV10 can choose the wrong magnetic order, or give one to a crystal that really has none."], "caution": "Some of these results are doubtful; see the notes after them.", "structure": {"cell": {"a": 6.735, "b": 8.694, "c": 6.301, "beta": 94.29}, "sites": [["Rb", "1a", 0, 0, 0], ["Na", "1b", 0, 0.5, 0], ["Pu", "2l", 0.5, 0.2571, 0.5], ["Cl", "2m", 0.2767, 0, 0.6049], ["Cl", "2n", 0.274, 0.5, 0.636], ["Cl", "4o", 0.2699, 0.2782, 0.14]], "relaxed_in": "r²SCAN+rVV10", "starting_structure": "a calculated one from the Alexandria database"}, "values": {"refractive_index_at_long_wavelengths": 1.65, "electronic_permittivity": 2.72, "refractive_index_at_589_nm": 1.67, "refractive_index_at_589_nm_by_polarisation": {"at 36° from a": 1.62, "along b": 1.69, "at 40° from c": 1.7}, "birefringence_at_long_wavelengths": 0.072, "birefringence_at_589_nm": 0.078, "abbe_number": 49, "onset_of_direct_absorption_at_1_per_μm_eV": 4.4, "onset_above_band_gap_eV": 0.76, "onset_of_direct_absorption_at_10_per_μm_eV": 6.12, "direct_absorption_at_589_nm_per_μm": 0, "efficiency_of_an_ideal_solar_cell_0.5_μm_thick_by_direct_absorption_percent": 0.0}, "ground_state": {"method": "r²SCAN+rVV10", "program": "dft", "energy_above_hull_meV_per_atom": 92, "magnetic_order": "antiferromagnetic"}, "notes_on_the_results": {"notes": ["Every transition is moved up by 2.55 eV, which makes the least direct gap 3.64 eV, as in HSE06. That is also its band gap.", "The transition across r²SCAN+rVV10's least direct gap, at the zone-boundary point k = (0.5, 0, 0), is forbidden or nearly so: its Kane energy 2|p|²/m is under 0.01 eV. No transition at that point up to 3.0 eV higher has a mean Kane energy of 1 eV.", "Direct absorption that is under 1 per μm, but can still matter in a thick piece, begins at the least direct gap of 3.64 eV.", "Some polarisation reaches 1 per μm at 3.90 eV, but from 4.46 to 5.51 eV none does, and only at 5.98 eV do they all. The first polarisation lies nearly perpendicular to the ab plane and the last at 16° from a, 77° apart. In between, the strongest absorption falls back to 0.00 per μm, at 5.15 eV.", "Up to 11 eV, the mean ε₂, smoothed by 0.1 eV, has peaks of 2.4 at 6.7 eV, 0.84 at 7.9 eV, 2.8 at 9.1 eV and 2.9 at 10.0 eV.", "The shift exceeds the gap that it corrects, so the strength of the absorption near the edge is uncertain. Where that absorption is strong, the index is uncertain too, even at long wavelengths. In a magnet one shift for all transitions is crude, and those within an ion's own shell, which colour many such crystals, are missing. With Pu, spin–orbit coupling could lower the edge by anything from almost nothing to about 1.2 eV, and no value from this spectrum is corrected for that. If p, d or f levels of Pu form a band edge, spin–orbit coupling mixes them, which can brighten a weak or forbidden transition, though not one that parity forbids, and can shrink the spread between polarisations. r²SCAN+rVV10 misplaces the f levels of Pu, so the transitions from or to them are unreliable.", "A weaker band lies below the main absorption, and the onset at 1 per μm may be either's.", "The remaining notes are on the crystal's structure and ground state.", "The ground state's moments on plutonium are the spins alone, without the orbital moments that spin–orbit coupling brings. The real moments on plutonium, and their order, may be quite different, or they may vanish."]}, "run_times": {"this_property": ["HSE06 single point with band energies, 2 runs (12 atoms, 24 k-points, bands at 4 k-points, spin-polarised): 4.2 to 5.5 min each on 16 vCPUs.", "PBEsol+U single point, 2 runs (12 atoms, 8 k-points, spin-polarised): 11 to 21 s each on 4 vCPUs (Intel Xeon).", "PBEsol+U search for the lowest filling of the orbitals (12 atoms, 8 k-points, spin-polarised, light settings): 86 s on 4 vCPUs (Intel Xeon).", "r²SCAN+rVV10 single point with independent-particle optics, 2 runs (12 atoms, 108 k-points, spin-polarised): 2.0 min (1 k-point for the optics, 44 empty bands) and 13 min (89 empty bands, k·p interpolation between the k-points) on 16 vCPUs (Intel Xeon).", "Together these used 6.7 vCPU-hours."]}}